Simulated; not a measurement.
{"formula": "Zr5CoSb3", "space_group": "P6_3/mcm", "property": "surface energy and work function", "of": {"face": "(0 0 0 1)", "terminations": ["Zr3Sb3, with Zr2Co at 1.44 Å beneath it as cut", "Zr2Co, with Zr3Sb3 at 1.44 Å beneath it as cut"]}, "method": {"name": "r²SCAN on a slab", "program": "dft", "known_error": "In our r²SCAN tests on four faces of Fe and Ni, work functions were 0.25 to 1.0 eV too low, and Fe's mean surface energy matched measurement; other magnets' are untested."}, "notes": ["The slab was started in the crystal's magnetic order, and no other was tried at the face.", "The surface stress is rough: in our test on one face of a metal, it went from 0.8 to 1.9 N/m with the mesh and the thickness.", "The moments are sizes, for each element's outermost atoms, however deep those lie. Each is within a sphere whose radius is about 0.4 of its atom's shortest bond, so a change in that bond at the face changes the value by that alone.", "The cut breaks 21.7 Zr–Zr (2.89 to 3.62 Å), 18.6 Zr–Sb (3.03 to 3.12 Å), 4.6 Zr–Co (2.62 Å) and 1.5 Co–Co (2.89 Å) bonds per nm², for the two new faces together.", "The slab's two sides differ, so its energy and stress are their means, and any pair of numbers is in the order of the terminations.", "The slab is bare and stoichiometric. A learned potential (PET-OMat) chose its cut and starting positions, from which r²SCAN relaxed it, with its middle held. A reconstruction may have been missed, and no other thickness was tried.", "The values leave out spin–orbit coupling.", "The remaining notes are on the crystal's structure and ground state.", "r²SCAN puts the magnetic metals Cr, Fe and Co too low in energy beside many of their compounds, so one that has been made can seem unstable, most of all where that element is among its competing phases.", "r²SCAN can give a metal moments that are too large, or that the real one lacks, and can choose the wrong order."], "structure": {"cell": {"a": 8.632, "c": 5.774}, "sites": [["Zr", "4d", "1/3", "2/3", 0], ["Zr", "6g", 0.2537, 0, 0.25], ["Co", "2b", 0, 0, 0], ["Sb", "6g", 0.6097, 0, 0.25]], "relaxed_in": "r²SCAN", "starting_structure": "a calculated one from the Materials Project", "slab": {"atoms": 36, "thickness_A": 11.5, "surface_cell": {"a": 8.63, "b": 8.63, "gamma": 120.0}}}, "values": {"mean_surface_energy_J_per_m2": 1.35, "work_function_eV": [3.94, 3.31], "mean_tensile_surface_stress_averaged_over_directions_N_per_m": 1.5, "outer_atoms_move_out_from_slab_middle_A": [{"Zr": -0.25, "Sb": 0.1}, {"Zr": -0.1, "Co": -0.5}], "moment_within_spheres_of_topmost_atoms_μB": [{"Co": 0.1}, {"Co": 1.46}], "their_moment_within_spheres_in_the_crystal_μB": [{"Co": 1.37}, {"Co": 1.37}]}, "ground_state": {"method": "r²SCAN", "program": "dft", "energy_above_hull_meV_per_atom": 17, "magnetic_order": "antiferromagnetic"}, "notes_on_the_results": {"notes": ["Another cut of this face gives 1.34 J/m²."]}, "run_times": {"this_property": ["The learned potential PET-OMat, first guess at the structure, which DFT may not use (18 atoms): 14 s on 4 vCPUs (AMD EPYC).", "The learned potential PET-OMat, screening and relaxations of candidate slabs, 3 runs (at most 96 atoms): from 34 s (1 face) to 1.9 min (11 faces) on 16 vCPUs (Intel Xeon), summing to 3.2 min.", "r²SCAN relaxation in a fixed cell, 4 runs (spin-polarised, cell with vacuum): from 1.9 min (36 atoms, 25 k-points, 7 steps) to 17 min (54 atoms, 20 k-points, 11 steps) on 16 vCPUs, summing to 29 min.", "r²SCAN single point, 8 runs (spin-polarised): from 80 s (36 atoms, 49 k-points, cell with vacuum) to 16 min (54 atoms, 42 k-points, cell with vacuum) on 16 vCPUs, summing to 36 min.", "r²SCAN relaxation in a fixed cell, with its SCF unconverged, 2 runs (54 atoms, 20 k-points, spin-polarised, cell with vacuum, 3 steps): 2.0 to 8.5 h each on 16 vCPUs.", "r²SCAN relaxation in a fixed cell, out of memory (54 atoms, 20 k-points, spin-polarised, cell with vacuum): 4 s on 32 vCPUs (Intel Xeon).", "Together these used 186 vCPU-hours.", "These runs were for 5 cuts of its faces together."]}}